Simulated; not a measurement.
{"formula": "TiFe6Al5", "space_group": "C2/m", "property": "relaxed structure and formation energy", "method": {"name": "r²SCAN", "program": "dft", "known_error": "On magnetic metals in our tests, it missed measured formation enthalpies by 0.08 eV per atom and volumes by 2% on average. Its competing phases and elements may have used any of our builds. Put on one zero, their energies agreed within 0.13 meV per atom in nine of ten, but about one magnetic run in fifty ended in another state."}, "notes": ["A learned potential took the relaxation's first steps, and DFT finished it. No distortion of lower symmetry was looked for, except any that an order of spins or orbitals brings, so the crystal may be unstable against one.", "The hull is built from a list of measured and predicted phases of these elements, in the same method. Most of those were relaxed by a learned potential and then loosely by DFT, which in a few left the potential's cell as it was.", "In our tests the cohesive energies of 22 transition metals missed by 0.4 eV per atom on average, and a compound carries its elements' errors in proportion.", "The states at the Fermi level are averaged over about 0.1 eV.", "A label such as Fe1 counts that element's sites, in the structure's order.", "The formation energy is relative to ω-Ti (lower in r²SCAN than its usual form), ferromagnetic bcc Fe and fcc Al.", "r²SCAN puts the magnetic metals Cr, Fe and Co too low in energy beside many of their compounds, so one that has been made can seem unstable, most of all where that element is among its competing phases. In our tests, the formation energies of CoSb, Co₂P, Zr₂Co, HfCo₂, FeGe, FeSi and Cr₃Si lay about 0.1 to 0.2 eV per atom above measured ones, but those of Pt's alloys with Cr or Fe (CrPt₃, FePt, FePt₃ and Fe₃Pt) lay about as far below.", "r²SCAN can give a metal moments that are too large, or that the real one lacks, and can choose the wrong order."], "caution": "Some of these results are doubtful; see the notes after them.", "structure": {"cell": {"a": 12.657, "b": 5.89, "c": 4.091, "beta": 104.71}, "sites": [["Ti", "2a", 0, 0, 0], ["Fe", "4h", 0, 0.2506, 0.5], ["Fe", "8j", 0.1763, 0.2509, 0.1409], ["Al", "2b", 0, 0.5, 0], ["Al", "4i", 0.1587, 0, 0.6281], ["Al", "4i", 0.3421, 0, 0.37]], "relaxed_in": "r²SCAN", "before_relaxation": {"source": "a calculated one from the Alexandria database", "space_group": "Immm", "cell": {"a": 4.087, "b": 5.771, "c": 12.252}, "sites": [["Ti", "2a", 0, 0, 0], ["Fe", "4h", 0, 0.2445, 0.5], ["Fe", "8l", 0, 0.2526, 0.1693], ["Al", "2d", 0.5, 0, 0.5], ["Al", "4i", 0, 0, 0.3339], ["Al", "4j", 0.5, 0, 0.1637]]}}, "values": {"formation_energy_eV_per_atom": -0.217, "energy_above_hull_meV_per_atom": 71, "cohesive_energy_eV_per_atom": 4.44, "band_gap_eV": 0.0, "states_at_fermi_level_per_eV_per_atom": 0.54, "unenhanced_sommerfeld_coefficient_mJ_per_K2_per_mol_of_atoms": 1.26, "density_g_per_cm3": 5.83, "volume_Å3_per_atom": 12.29, "magnetic_order": "antiferromagnetic", "kind_of_order_is_decided_in_this_method": true, "net_moment_μB_per_formula_unit": 0.0, "dimensions_of_bonding": 3, "is_polar": false, "nearest_neighbours_Å": {"Fe–Al": 2.43, "Fe–Fe": 2.43, "Ti–Fe": 2.52}, "neighbours": {"Ti": "8 Fe (4 at 2.52 and 4 at 2.62 Å) and 6 Al (2 at 2.81, 2 at 2.83 and 2 at 2.95 Å)", "Fe1": "6 Al (2 at 2.43, 2 at 2.44 and 2 at 2.52 Å), 2 Ti at 2.52 Å and 6 Fe at 2.94 to 2.98 Å", "Fe2": "6 Fe (1 at 2.43 and 5 at 2.93 to 3.05 Å), 7 Al at 2.52 to 2.61 Å and 1 Ti at 2.62 Å", "Al1": "8 Fe (4 at 2.52 and 4 at 2.61 Å), 4 Al (2 at 2.80 and 2 at 2.83 Å) and 2 Ti at 2.95 Å", "Al2": "8 Fe (2 at 2.44, 4 at 2.53 and 2 at 2.54 Å), 1 Al at 2.78 Å and 2 Ti at 2.81 and 2.83 Å", "Al3": "8 Fe (2 at 2.43, 2 at 2.52 and 4 at 2.54 Å) and 3 Al (1 at 2.78, 1 at 2.80 and 1 at 2.83 Å)"}, "lowest_mixture_of_other_formulas": [{"formula": "Fe2Al", "space_group": "P-3m1", "share_of_atoms": 0.75, "formation_energy_eV_per_atom": -0.227, "structure_is_from": "Alexandria"}, {"formula": "TiAl2", "space_group": "I4_1/amd", "share_of_atoms": 0.25, "formation_energy_eV_per_atom": -0.471, "structure_is_from": "the Materials Project"}], "energy_above_that_mixture_meV_per_atom": 71}, "notes_on_the_results": {"notes": ["The crystal's relaxation began in space group Immm with 12 atoms in the primitive cell, and didn't keep that symmetry.", "No other structure of this formula was found to lie lower.", "Against the structure on which the magnetic orders were first compared, the lowest one's relaxation strains the crystal by up to 3.7% and shifts atoms by up to 0.14 Å."]}, "run_times": {"relaxation_and_ground_state": ["The learned potential PET-OMat, first guess at the structure, which DFT may not use (12 atoms): 9 s on 4 vCPUs (AMD EPYC).", "r²SCAN single point, 2 runs (12 atoms, spin-polarised): 66 s (240 k-points, light settings) and 3.4 min (64 k-points) on 4 vCPUs (AMD EPYC).", "r²SCAN single point, 3 runs (12 atoms, spin-polarised, light settings): from 1.9 min to 2.9 min (both of those: 320 k-points) on 16 vCPUs (AMD EPYC), summing to 7.1 min.", "r²SCAN relaxation, 17 runs (spin-polarised): from 12 s (12 atoms, 240 k-points, 4 steps) to 1.9 min (24 atoms, 135 k-points, 15 steps) on 16 vCPUs (AMD EPYC), summing to 13 min.", "r²SCAN single point, 5 runs: from 13 s (12 atoms, 320 k-points, light settings) to 36 s (12 atoms, 240 k-points, spin-polarised, light settings) on 4 vCPUs (AMD EPYC), summing to 2.1 min.", "r²SCAN single point, 45 runs (spin-polarised): from 5 s (12 atoms, 320 k-points, light settings) to 78 s (24 atoms, 384 k-points) on 16 vCPUs (AMD EPYC), summing to 17 min.", "r²SCAN single point with band energies (24 atoms, 384 k-points, bands at 238 k-points, spin-polarised): 2.0 min on 16 vCPUs (AMD EPYC).", "Together these used 11 vCPU-hours."]}}